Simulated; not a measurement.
{"series": "SiHCl3* → SiCl3* + H* on CoSi(100)", "what_changes": "the layer that covers the face", "about": "These values are gathered from the members' own records, and the series may have further members that aren't given here. A pair of members is compared in the methods that have both. The methods disagree on it if two put it in opposite orders, each by more than any stated margin, and it's otherwise too close to tell if one is within that margin. Signs are counted likewise. A percentage is null where the mean size is within the margin. Agreement between methods doesn't show that they're right.", "quantities": [{"quantity": "the top above the free molecule, in eV", "methods_and_checks": ["Plane-wave PAW DFT. rev-vdW-DF2 made the structures and vibrations, from starts that learned potentials proposed, and r²SCAN+rVV10, optB88-vdW and RPBE are single points on those structures. optB88-vdW is close kin to rev-vdW-DF2, so their agreement shows little. RPBE has no dispersion, so it binds large fragments too weakly, to the slab and to each other. A star marks what is adsorbed. Energies are electronic, with no zero-point energy unless they say so. PET-MAD ran with D3 dispersion. A covered cell keeps its whole layer, and no barrier to getting through that is counted. Against 15 barriers of small molecules on Ru, Rh, Ir and NiAl, derived from measurements (three are those of functionals that match molecular beams, one of them RPBE), the mean absolute error was 0.41 eV (46% of the mean size) in rev-vdW-DF2, 0.50 (55%) in r²SCAN+rVV10, 0.35 (39%) in optB88-vdW and 0.16 (18%) in RPBE. On average rev-vdW-DF2 put the 7 from the gas 0.56 eV (77%) too low, the 5 splittings on the surface 0.29 eV (31%) too low and the 3 recombinations 0.28 eV (22%) too high. In rev-vdW-DF2, 29 differences between them of over 0.2 eV (0.87 on average) were 58% off, and 86% had the right sign. So rev-vdW-DF2 missed our pass mark (0.2 eV and 25%, with differences under 50% off and 85% right in sign). RPBE met it. Trends between faces are barely tested. No measured case had a halogen, a precursor or a large ligand, or was on Mo or a silicide. That check is of clean faces. Among spectators only two values were checked, water's binding among O on Ru and CO's barrier to burning among O on Rh (with 0.44 of a layer, against the measured 0.5), and the mean absolute error was 0.18 eV (20% of the mean size) in rev-vdW-DF2, 0.33 (37%) in r²SCAN+rVV10, 0.18 (21%) in optB88-vdW and 0.27 (30%) in RPBE. These are too few for a pass."], "members": [{"member": "none", "note": "The Si–H distance is already 1.96 Å in the minimum before this saddle, which is past what counts as a bond. ", "r²SCAN+rVV10": -1.32, "optB88-vdW": -1.04, "RPBE": 0.04}, {"member": "iPr-dad*, 1 in the cell, or 0.6 a nm² (iPr-dad is 1,4-diisopropyl-1,4-diazabutadiene, C8H16N2)", "note": "Its own record lists doubts.", "rev-vdW-DF2": -1.55, "r²SCAN+rVV10": -1.72, "optB88-vdW": -1.54, "RPBE": -0.32}, {"member": "iPr-amd*, 2 in the cell, or 1.3 a nm² (iPr-amd is N,N'-diisopropylacetamidinate, C8H17N2)", "note": "Its own record lists doubts.", "rev-vdW-DF2": -0.06, "r²SCAN+rVV10": -0.09, "optB88-vdW": -0.09, "RPBE": 1.6}, {"member": "(Cp)*, 3 in the cell, or 1.9 a nm² (Cp is cyclopentadienyl, C5H5)", "note": "Its own record lists doubts.", "rev-vdW-DF2": -0.23, "r²SCAN+rVV10": -0.22, "optB88-vdW": -0.25, "RPBE": 1.08}, {"member": "(EtCp)*, 3 in the cell, or 1.9 a nm² (EtCp is ethylcyclopentadienyl, C7H9)", "note": "Its own record lists doubts.", "rev-vdW-DF2": -0.15, "r²SCAN+rVV10": -0.13, "optB88-vdW": -0.2, "RPBE": 1.19}, {"member": "CH2CHCH2*, 4 in the cell, or 3.4 a nm²", "note": "Its own record lists doubts. ", "rev-vdW-DF2": -0.77, "optB88-vdW": -0.74, "RPBE": 1.21}, {"member": "CO*, 4 in the cell, or 3.4 a nm²", "note": "The Si–H distance is already 1.93 Å in the minimum before this saddle, which is past what counts as a bond. Its own record lists doubts.", "r²SCAN+rVV10": -1.15, "optB88-vdW": -0.89, "RPBE": 0.42}, {"member": "PF3*, 5 in the cell, or 4.3 a nm²", "note": "Its own record lists doubts.", "rev-vdW-DF2": -0.48, "r²SCAN+rVV10": -0.81, "optB88-vdW": -0.5, "RPBE": 1.53}, {"member": "O*, 9 in the cell, or 7.7 a nm²", "note": "The Si–H distance is already 1.95 Å in the minimum before this saddle, which is past what counts as a bond. Its own record lists doubts. ", "r²SCAN+rVV10": -0.72, "optB88-vdW": -0.58, "RPBE": 0.87}, {"member": "Cl*, 10 in the cell, or 8.5 a nm²", "note": "Its own record lists doubts. ", "r²SCAN+rVV10": 1.48, "optB88-vdW": 2.0, "RPBE": 3.79}, {"member": "Si*, 16 in the cell, or 13.7 a nm²", "note": "Its own record lists doubts.", "rev-vdW-DF2": 0.23, "r²SCAN+rVV10": 0.33, "optB88-vdW": 0.21, "RPBE": 1.26}]}]}